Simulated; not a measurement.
{"formula": "EuEr2S4", "space_group": "Pnma", "property": "orbital make-up of the electronic states", "method": {"name": "r²SCAN, with Löwdin's projections of the states", "program": "our DFT code", "known_error": "In our tests on 61 crystals, our DFT code and VASP agreed within 0.05 eV on a centre and 1 point on a share nine times in ten, but another choice of orbitals often changes a share by 10 to 60% of itself, and typically moves a centre by 0.1 eV, or by 0.3 for an early metal's d and 0.7 for a metal's p."}, "notes": ["Our DFT code projects the states on free atoms' orbitals, made orthogonal by Löwdin's method, and our own script averages over energy, so counts and shares are approximate.", "A shell's centre is the mean energy of the middle 80% of its filled states, over all its element's atoms, and its marks are the means around their 10% and 90% points. Its count includes its share of the bonds, so a formally empty shell has one too.", "The shares of the highest filled and the lowest empty state are means over any states that are degenerate with them. Those within 0.3 eV can differ, since a flatter band nearby can outweigh that state.", "The rest of the states lies in shells that aren't named, such as most elements' outer s, or in no orbital, as between the atoms. Most metals' empty p shells aren't projected on, so their neighbours' counts and shares take in part of that weight.", "The d shells of Eu and Er are wide enough to take in part of the neighbours' states, so their weight in the filled states can be too high.", "These states are calculated without spin–orbit coupling, which would split Eu 4f.", "The remaining notes are on the crystal's structure and ground state.", "Er is calculated as trivalent, with its 4f electrons held in the core, so their moment and levels are left out. Its PAW file is pslibrary's, regenerated with an added f projector that was set by agreement with VASP.", "r²SCAN can make the volume of a compound of divalent Eu 5% too small.", "r²SCAN puts europium's filled 4f states too high, so the real gap may be much wider than r²SCAN's.", "r²SCAN can choose the wrong magnetic order, or give one to a crystal that really has none."], "caution": "The crystal's structure or ground state is in some doubt; see the notes after the results.", "structure": {"cell": {"a": 11.856, "b": 3.929, "c": 14.14}, "sites": [["Eu", "4c", 0.2419, 0.25, 0.1627], ["Er", "4c", 0.0658, 0.25, 0.3891], ["Er", "4c", 0.0826, 0.25, 0.9002], ["S", "4c", 0.0883, 0.25, 0.5783], ["S", "4c", 0.2936, 0.25, 0.8246], ["S", "4c", 0.3697, 0.25, 0.529], ["S", "4c", 0.4753, 0.25, 0.2844]], "relaxed_in": "r²SCAN", "starting_structure": "a calculated one from the Materials Project"}, "values": {"filled_shells": {"Eu 5d": {"electrons_per_atom": 1.3, "centre_eV": null, "lower_mark_eV": null, "upper_mark_eV": -2.8}, "Eu 4f": {"electrons_per_atom": 6.9, "centre_eV": -0.08, "lower_mark_eV": -0.1, "upper_mark_eV": 0.0}, "Er 5d": {"electrons_per_atom": 1.8, "centre_eV": null, "lower_mark_eV": null, "upper_mark_eV": -3.0}, "S 3p": {"electrons_per_atom": 4.7, "centre_eV": -3.84, "lower_mark_eV": -5.2, "upper_mark_eV": -2.6}}, "shares_within_0.3_eV_of_the_valence_band_top_percent": {"Eu 4f": 98, "Er 5d": 1, "S 3p": 1, "Eu 5d": 1}, "shares_within_0.3_eV_of_the_conduction_band_bottom_percent": {"Er 5d": 43, "Eu 5d": 27, "Eu 4f": 17, "S 3p": 6, "the rest": 7}, "shares_of_the_highest_filled_state_percent": {"Eu 4f": 98, "S 3p": 1}, "shares_of_the_lowest_empty_state_percent": {"Er 5d": 35, "Eu 4f": 33, "Eu 5d": 22, "S 3p": 4, "the rest": 6}}, "ground_state": {"method": "r²SCAN", "program": "our DFT code", "energy_above_hull_meV_per_atom": 0, "magnetic_order_without_the_4f_moments_of_Er": "antiferromagnetic", "kind_of_order_is_decided_in_this_method": false}, "notes_on_the_results": {"notes": ["Part of Eu 5d lies far down, among the s bands, which pull its lower mark down to −13.6 eV, and can pull its centre too, which comes out at −5.72 eV, so neither is given as a value.", "Part of Er 5d lies far down, among the s bands, which pull its lower mark down to −13.5 eV, and can pull its centre too, which comes out at −5.26 eV, so neither is given as a value.", "Energies are from the valence-band top, and states are counted down to −12 eV, or −17 for Eu 5d, Er 5d and S 3p. A shell may have gaps between its marks, so its centre is a mean and needn't be a level. Weight in a distant band can pull a mark far out, and the centre too.", "The remaining notes are on the crystal's structure and ground state.", "The magnetic order is undecided, since the lowest states are too close to rank with confidence."]}, "run_times": {"this_property": ["Our DFT code, r²SCAN single point with density of states (28 atoms, 72 k-points, 280-point k-mesh for the density of states, spin-polarised): 5.4 min on 16 vCPUs (AMD EPYC)."]}}